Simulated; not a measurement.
{"formula": "Sc3NiRh2In3", "space_group": "P-62m", "property": "optical response and colour of a metal", "method": {"name": "r²SCAN", "program": "dft", "known_error": "In our tests on 21 metals, its reflectance near 633 nm missed the measured one by 4 percentage points in the median, but by 19 to 28 in copper, TiN and AuAl₂, and in an earlier test by 38 in VN."}, "notes": ["The spectrum is that of independent particles, without local fields or spin–orbit coupling. The free electrons' damping isn't calculated, but taken as 0.1 eV. The transitions between bands are smeared by 0.1 eV, and their lifetimes, which would smooth peaks and dips, are left out.", "A reflectance is a flat surface's at normal incidence, and the colour is that of its mirror reflection in daylight. They and ε are means over polarisations. The film is free-standing and has that mean ε, and the sunlight is AM1.5G. The sphere is far smaller than the wavelength, and a value for a range is a mean over photon energy. The dip is the lowest clear local minimum from 390 to 750 nm, and its place is only rough.", "The lowest plasmon is taken as the first energy at which ε₁ rises through zero with an ε₂ under 2, or under 5 if that zero is sharp. The strongest peak of energy loss can lie far higher. Over 8 eV ε₁ often grazes zero, so the plasmon can be many eV wide, and another zero could have counted. Its energy hasn't been tested against measurement."], "values": {"unscreened_plasma_energy_of_free_electrons_eV": 3.67, "least_unscreened_plasma_energy_over_polarisations_eV": 3.23, "polarisation_of_plasmon_and_onset": "along c", "lowest_plasmon_eV": 12.08, "interband_onset_eV": null, "reflectance_percent": {"450 nm": 49, "550 nm": 53, "633 nm": 51, "650 nm": 49}, "permittivity_at_633_nm": {"ε1": 4.1, "ε2": 20}, "dip_in_reflectance": {"wavelength_nm": 670, "reflectance_percent": 47}, "interband_ε2": {"0.5 eV": 74, "0.75 eV": 43, "1 eV": 26, "1.25 eV": 20, "1.5 eV": 21, "2 eV": 21, "3 eV": 14, "5 eV": 7.3}, "colour_CIELAB": {"L*": 77, "a*": -1, "b*": 3, "C*": 3}, "sunlight_absorbed_by_an_opaque_piece_percent": 42, "daylight_through_a_10_nm_film_percent": 24, "width_of_hyperbolic_range_eV": 0.0, "absorption_of_a_small_sphere_in_water_um2_per_um3": {"400 to 700 nm": 15, "700 to 1350 nm": 6.7}, "mean_interband_ε2_from_800_to_2500_nm": 33}, "structure": {"cell": {"a": 7.458, "c": 3.422}, "sites": [["Sc", "3f", 0.4048, 0, 0], ["Ni", "1a", 0, 0, 0], ["Rh", "2d", "1/3", "2/3", 0.5], ["In", "3g", 0.7401, 0, 0.5]], "relaxed_in": "r²SCAN", "starting_structure": "a calculated one from the Alexandria database"}, "ground_state": {"method": "r²SCAN", "program": "dft", "energy_above_hull_meV_per_atom": 32, "magnetic_order": "none"}, "notes_on_the_results": {"notes": ["The free electrons' plasma energy is 3.67 eV (3.2 across c and 4.4 along c). The plasmon is given for light polarised along c, where the crystal conducts best. That polarisation's ε₁ first rises through zero at 1.75 eV, but with an ε₂ of 12 that is too damped to count as a plasmon. The lowest zero that is sharp, or has little loss, is the plasmon at 12.08 eV.", "Up to 8 eV, the mean ε₂ of the transitions between bands has a local peak of 21 at 2.0 eV. For light polarised along c, the ε₂ of the transitions between bands is already over 1 at 0.3 eV, the lowest energy that is looked at, so no onset is given. A clear window, in which it stays under 1 just above the plasmon, is looked for only where the plasmon lies under 5 eV.", "At 633 nm, depending on the polarisation, it reflects 52% across c and 48% along c, a contrast of 5 points by the unrounded values.", "Between 0.5 and 5 eV, a small sphere of it in water absorbs with its most prominent peak at 1.72 eV, where its cross-section for each volume is 12 μm² per μm³ and ε is −0.81 + 12i for the polarisation that absorbs most. By 5 eV that cross-section has risen further, to 72. The sphere's plasmon needs ε₁ near −3.5 and a small ε₂.", "From 2.63 eV to 2.99 eV, ε₁ is negative for one polarisation and positive for another, and that is the widest of several such stretches. But to count as hyperbolic it has to be larger in size than ε₂ in both, and no such range is 0.05 eV wide. Within that stretch it comes nearest at 2.88 eV, where ε is −1.5 + 15i across c and 1.6 + 15i along c."]}, "run_times": {"this_property": ["r²SCAN single point with independent-particle optics (9 atoms, 468 k-points, 142 bands, k·p interpolation between the k-points): 2.4 min on 4 vCPUs (AMD EPYC)."]}}